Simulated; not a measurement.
{"formula": "Rh5GeSi2", "space_group": "Pbam", "property": "plasma frequency and Fermi velocity", "method": {"name": "r²SCAN", "program": "The DFT code and BoltzTraP2 26.3.1", "known_error": "In our tests on 28 metals, its plasma frequencies missed the measured ones by 13% in the median and were mostly too high, most of all in the magnets Fe and FeSn, at 1.7 and 2.6 times the measured."}, "notes": ["BoltzTraP2 interpolated the bands from 1125 irreducible k-points. The sums over the Fermi surface are at 300 K, without spin–orbit coupling. The plasma frequency is Drude's, unscreened. All electrons are taken to have one mean free path λ, which isn't calculated. Correlations that make electrons heavier are left out."], "values": {"plasma_frequency_eV": 2.69, "rms_fermi_velocity_1e5_m_per_s": 2.62, "resistivity_times_mean_free_path_1e-16_ohm_m2": 19.6, "lowest_plasma_frequency_eV": 2.12, "highest_plasma_frequency_eV": 2.96, "resistivity_times_mean_free_path_along_best_axis_1e-16_ohm_m2": 16.4, "resistivity_times_mean_free_path_along_worst_axis_1e-16_ohm_m2": 29.4}, "structure": {"cell": {"a": 5.393, "b": 10.442, "c": 3.873}, "sites": [["Rh", "2a", 0, 0, 0], ["Rh", "4g", 0.1681, 0.2868, 0], ["Rh", "4h", 0.1668, 0.6123, 0.5], ["Ge", "2c", 0, 0.5, 0], ["Si", "4h", 0.0865, 0.8415, 0.5]], "relaxed_in": "r²SCAN", "starting_structure": "a calculated one, made by putting other elements into a structure from the Materials Project or the Crystallography Open Database and relaxing it with the learned potential PET-OMat"}, "ground_state": {"method": "r²SCAN", "program": "dft", "energy_above_hull_meV_per_atom": 60, "magnetic_order": "none"}, "notes_on_the_results": {"notes": ["The plasma frequency is 2.96 eV along a, 2.89 along c and 2.12 along b, with a root mean square of 2.69. On their own k-mesh, these sums have 0.55 states per eV and atom at the Fermi level.", "The resistivity times λ is 16.4 × 10⁻¹⁶ Ω m² along c, 17.2 along a and 29.4 along b, with a harmonic mean of 19.6."]}, "run_times": {"this_property": ["r²SCAN single point with band energies, 8 runs (16 atoms, 210 k-points): from 15 s (bands at 70 k-points) to 60 s (bands at 563 k-points) on 16 vCPUs (Intel Xeon), summing to 5.3 min.", "BoltzTraP2, band interpolation and Boltzmann transport, 4 runs (16 atoms, 6 bands): from 2 s (175 irreducible k-points) to 8 s (1,125 irreducible k-points) on 4 vCPUs (Intel Xeon), summing to 16 s.", "Together these used 86 vCPU-minutes."]}}